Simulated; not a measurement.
{"formula": "Cs2NaZrOF5", "space_group": "I4mm", "property": "band gap", "method": {"name": "HSE06, without phonons or spin–orbit coupling, but for the values that name the coupling", "program": "dft"}, "notes": ["Coordinates of k are in the reciprocal axes of the conventional cell."], "values": {"band_gap_eV": 6.72, "gap_type": "direct", "valence_top_at": "Γ", "conduction_bottom_at": "Γ", "least_direct_gap_eV": 6.72, "band_gap_with_spin_orbit_eV": 6.7}, "structure": {"cell": {"a": 6.322, "c": 8.952}, "sites": [["Cs", "4b", 0, 0.5, 0], ["Na", "2a", 0, 0, 0.2394], ["Zr", "2a", 0, 0, 0.7654], ["O", "2a", 0, 0, 0.9729], ["F", "2a", 0, 0, 0.5163], ["F", "8c", 0.2319, 0.2319, 0.7432]], "relaxed_in": "r²SCAN", "starting_structure": "a calculated one from the Alexandria database"}, "ground_state": {"method": "r²SCAN", "program": "dft", "energy_above_hull_meV_per_atom": 11, "band_gap_eV": 5.5, "magnetic_order": "none"}, "notes_on_the_results": {"notes": ["The valence bands are as high at the zone-boundary point k = (0, 0, 1), to within 0.01 eV.", "The gap with spin–orbit coupling is HSE06's, less the 0.02 eV that the coupling takes from the gap in r²SCAN on this structure."], "on_the_method": {"known_error": "In our tests on 19 crystals other than halides to which it gave over 6 eV, HSE06 missed the measured gap, mostly an edge of absorption, by 0.65 eV on average, and was usually too narrow."}}, "run_times": {"this_property": ["HSE06 single point with band energies (10 atoms, 3×3×3 k-mesh, bands at 4 k-points): 19 s on 16 vCPUs (Intel Xeon).", "r²SCAN+SOC single point with band energies (10 atoms, 75 k-points, with a search for the band edges over many further k-points): 39 s on 16 vCPUs (Intel Xeon).", "Together these used 15 vCPU-minutes.", "Of these, the runs added for a study of the band edges with spin–orbit coupling (methods run: r²SCAN+SOC) used 10 vCPU-minutes.", "A calculation may also rest on runs that weren't added for it."]}}